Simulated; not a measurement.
{"formula": "Nb6C5", "space_group": "C2/m", "property": "shifts of the vibrations at Γ with pressure", "method": {"name": "harmonic modes at Γ, from force constants by perturbation theory in r²SCAN, in cells with 2% less and more volume, with the shape and atoms relaxed", "program": "The DFT code, with our own scripts for the modes and their slopes", "known_error": "In our only test on a metal, Sb, the slope was nearly twice the measured one, while in 14 insulators without moments, half of 62 measured slopes, all under 10 cm⁻¹ per GPa, were met within 0.4."}, "notes": ["A Grüneisen parameter is −d ln ν/d ln V, and a slope is that times the frequency over the bulk modulus, both at zero pressure and 0 K.", "In our tests, two codes' Grüneisen parameters differed by up to 0.15 for lines above 170 cm⁻¹, and mostly by up to 0.4 for those from 90 to 150, and none under 90 was compared. For a line near 90 cm⁻¹ that pressure softens fast, they were −5.9 and −4.4.", "The cell's angles change too, so the axes' changes needn't add up to the volume's.", "The k-points can move a metal's low modes far: in our tests a denser mesh raised one by half in one metal, and made a large imaginary one real in another."], "caution": "Some of these results are doubtful; see the notes after them.", "structure": {"cell": {"a": 5.491, "b": 9.49, "c": 5.48, "beta": 109.68}, "sites": [["Nb", "4i", 0.2356, 0, 0.7645], ["Nb", "8j", 0.2405, 0.1766, 0.2465], ["C", "2a", 0, 0, 0], ["C", "4g", 0, 0.3331, 0], ["C", "4h", 0, 0.1647, 0.5]], "relaxed_in": "r²SCAN", "starting_structure": "a measured one from the Crystallography Open Database"}, "values": {"highest_mode_slope_cm-1_per_GPa": 1.5, "highest_mode_gruneisen_parameter": 0.54, "least_gruneisen_parameter_of_modes_from_50_cm-1": 0.54, "modes": [{"frequency_cm-1": 160, "symmetry": "Bu", "allowed_in": "infrared", "gruneisen_parameter": 1.8, "slope_cm-1_per_GPa": 1.1, "kinetic_energy_and_motion": "Nb 99%"}, {"frequency_cm-1": 174, "symmetry": "Ag", "allowed_in": "Raman", "gruneisen_parameter": 2.04, "slope_cm-1_per_GPa": 1.4, "kinetic_energy_and_motion": "Nb 100%"}, {"frequency_cm-1": 175, "symmetry": "Bg", "allowed_in": "Raman", "gruneisen_parameter": 2.1, "slope_cm-1_per_GPa": 1.5, "kinetic_energy_and_motion": "Nb 100%"}, {"frequency_cm-1": 189, "symmetry": "Au", "allowed_in": "infrared", "gruneisen_parameter": 2.06, "slope_cm-1_per_GPa": 1.6, "kinetic_energy_and_motion": "Nb 100%"}, {"frequency_cm-1": 200, "symmetry": "Ag", "allowed_in": "Raman", "gruneisen_parameter": 0.98, "slope_cm-1_per_GPa": 0.8, "kinetic_energy_and_motion": "Nb 100%"}, {"frequency_cm-1": 210, "symmetry": "Bu", "allowed_in": "infrared", "gruneisen_parameter": 1.38, "slope_cm-1_per_GPa": 1.2, "kinetic_energy_and_motion": "Nb 98%"}, {"frequency_cm-1": 223, "symmetry": "Bg", "allowed_in": "Raman", "gruneisen_parameter": 1.19, "slope_cm-1_per_GPa": 1.1, "kinetic_energy_and_motion": "Nb 99%"}, {"frequency_cm-1": 227, "symmetry": "Ag", "allowed_in": "Raman", "gruneisen_parameter": 1.1, "slope_cm-1_per_GPa": 1.0, "kinetic_energy_and_motion": "Nb 98%"}, {"frequency_cm-1": 228, "symmetry": "Bu", "allowed_in": "infrared", "gruneisen_parameter": 1.0, "slope_cm-1_per_GPa": 0.9, "kinetic_energy_and_motion": "Nb 97%"}, {"frequency_cm-1": 228, "symmetry": "Au", "allowed_in": "infrared", "gruneisen_parameter": 1.4, "slope_cm-1_per_GPa": 1.3, "kinetic_energy_and_motion": "Nb 98%"}, {"frequency_cm-1": 234, "symmetry": "Bg", "allowed_in": "Raman", "gruneisen_parameter": 0.83, "slope_cm-1_per_GPa": 0.8, "kinetic_energy_and_motion": "Nb 97%"}, {"frequency_cm-1": 254, "symmetry": "Ag", "allowed_in": "Raman", "gruneisen_parameter": 0.98, "slope_cm-1_per_GPa": 1.0, "kinetic_energy_and_motion": "Nb 99%"}, {"frequency_cm-1": 260, "symmetry": "Bg", "allowed_in": "Raman", "gruneisen_parameter": 0.93, "slope_cm-1_per_GPa": 1.0, "kinetic_energy_and_motion": "Nb 98%"}, {"frequency_cm-1": 273, "symmetry": "Ag", "allowed_in": "Raman", "gruneisen_parameter": 1.54, "slope_cm-1_per_GPa": 1.7, "kinetic_energy_and_motion": "Nb 99%"}, {"frequency_cm-1": 273, "symmetry": "Au", "allowed_in": "infrared", "gruneisen_parameter": 1.29, "slope_cm-1_per_GPa": 1.4, "kinetic_energy_and_motion": "Nb 99%"}, {"frequency_cm-1": 517, "symmetry": "Bu", "allowed_in": "infrared", "gruneisen_parameter": 1.84, "slope_cm-1_per_GPa": 3.8, "kinetic_energy_and_motion": "C 95%; stretches Nb–C"}, {"frequency_cm-1": 542, "symmetry": "Bg", "allowed_in": "Raman", "gruneisen_parameter": 1.92, "slope_cm-1_per_GPa": 4.2, "kinetic_energy_and_motion": "C 97%; stretches Nb–C"}, {"frequency_cm-1": 544, "symmetry": "Bu", "allowed_in": "infrared", "gruneisen_parameter": 1.83, "slope_cm-1_per_GPa": 4.0, "kinetic_energy_and_motion": "C 91%; stretches Nb–C"}, {"frequency_cm-1": 545, "symmetry": "Au", "allowed_in": "infrared", "gruneisen_parameter": 1.76, "slope_cm-1_per_GPa": 3.9, "kinetic_energy_and_motion": "C 91%; stretches Nb–C"}, {"frequency_cm-1": 585, "symmetry": "Ag", "allowed_in": "Raman", "gruneisen_parameter": 1.5, "slope_cm-1_per_GPa": 3.5, "kinetic_energy_and_motion": "C 97%; stretches Nb–C"}, {"frequency_cm-1": 595, "symmetry": "Bu", "allowed_in": "infrared", "gruneisen_parameter": 1.2, "slope_cm-1_per_GPa": 2.9, "kinetic_energy_and_motion": "C 95%; stretches Nb–C"}, {"frequency_cm-1": 595, "symmetry": "Bg", "allowed_in": "Raman", "gruneisen_parameter": 1.17, "slope_cm-1_per_GPa": 2.8, "kinetic_energy_and_motion": "C 99%; stretches Nb–C"}, {"frequency_cm-1": 607, "symmetry": "Au", "allowed_in": "infrared", "gruneisen_parameter": 1.57, "slope_cm-1_per_GPa": 3.9, "kinetic_energy_and_motion": "C 99%; stretches Nb–C"}, {"frequency_cm-1": 613, "symmetry": "Bg", "allowed_in": "Raman", "gruneisen_parameter": 1.12, "slope_cm-1_per_GPa": 2.8, "kinetic_energy_and_motion": "C 98%; stretches Nb–C"}, {"frequency_cm-1": 613, "symmetry": "Au", "allowed_in": "infrared", "gruneisen_parameter": 1.17, "slope_cm-1_per_GPa": 2.9, "kinetic_energy_and_motion": "C 98%; stretches Nb–C"}, {"frequency_cm-1": 624, "symmetry": "Bu", "allowed_in": "infrared", "gruneisen_parameter": 1.28, "slope_cm-1_per_GPa": 3.2, "kinetic_energy_and_motion": "C 98%; stretches Nb–C"}, {"frequency_cm-1": 637, "symmetry": "Ag", "allowed_in": "Raman", "gruneisen_parameter": 0.94, "slope_cm-1_per_GPa": 2.4, "kinetic_energy_and_motion": "C 99%; stretches Nb–C"}, {"frequency_cm-1": 649, "symmetry": "Bg", "allowed_in": "Raman", "gruneisen_parameter": 1.09, "slope_cm-1_per_GPa": 2.8, "kinetic_energy_and_motion": "C 99%; stretches Nb–C"}, {"frequency_cm-1": 656, "symmetry": "Bu", "allowed_in": "infrared", "gruneisen_parameter": 1.18, "slope_cm-1_per_GPa": 3.1, "kinetic_energy_and_motion": "C 99%; stretches Nb–C"}, {"frequency_cm-1": 696, "symmetry": "Bu", "allowed_in": "infrared", "gruneisen_parameter": 0.54, "slope_cm-1_per_GPa": 1.5, "kinetic_energy_and_motion": "C 98%; stretches Nb–C"}], "bulk_modulus_GPa": 248, "percent_change_of_axes_for_1_percent_of_volume": {"a": 0.35, "b": 0.33, "c": 0.33}}, "ground_state": {"method": "r²SCAN", "program": "dft", "energy_above_hull_meV_per_atom": 0, "magnetic_order": "none"}, "notes_on_the_results": {"notes": ["If it's really a metal, free electrons largely hide the infrared lines.", "A separate calculation of its harmonic spectrum, by frozen waves, found no imaginary mode at its own wavevectors.", "The remaining notes are on the crystal's structure and ground state.", "Learned potentials relaxed some other structures of this formula and put them higher, and DFT didn't calculate them, so one may still be lower."]}, "run_times": {"this_property": ["r²SCAN relaxation in a fixed cell, 7 runs (11 atoms, 9×9×9 k-mesh): from 19 s (3 steps) to 34 s (5 steps) on 16 vCPUs (AMD EPYC), summing to 3.1 min.", "r²SCAN DFPT Γ-point phonons with their ground state, 3 runs (11 atoms, 9×9×9 k-mesh): 19 to 39 min each on 16 vCPUs (AMD EPYC), summing to 85 min.", "Together these used 23 vCPU-hours."]}}